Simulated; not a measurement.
{"what": "Modifying a surface, as before an etch: added Cl, on bare VN(100)", "coverage": "8 Cl atoms in the cell, which is 11.9 per nm², or 1 for each (1×1) cell of the unreconstructed face", "series": "The coverage changes, through 1, 2, 4, 6, 8 and 12 in the cell.", "method": "Plane-wave PAW DFT in our DFT code, with a smooth cutoff centred on 570 eV, a shifted 4×4 mesh, a dipole correction, and Gaussian smearing of 0.2 eV, extrapolated to zero. Slabs and gases were relaxed in r²SCAN+rVV10. RPBE and rev-vdW-DF2 are single points on the r²SCAN+rVV10 structures and lattice, and of those only rev-vdW-DF2 has dispersion. The cell keeps the untreated lattice, so a modified layer can be strained. Energies have no zero-point, thermal or spin–orbit terms, and none is a barrier. Each slab's energy had a search for lower electronic states, spin-polarised ones included. Each gas is the lowest of a few shapes, in each functional's own lowest spin, which needn't be the measured ground state.", "starting_surface": "V₃₂N₃₂, over 67.0 Å². The slab was cut from the bulk crystal, with 4 atomic layers. The lowest 2 are held at the bulk's places.", "search": "Basin hopping with short anneals, on the learned potentials PET-MAD-XS and PET-MAD-S (1.6), which have no spin, tried 10,309 structures, with the added atoms on the surface, in its bonds and beneath it. From the lowest, 200 more were tried on another learned potential. The lowest structures on like materials and with other added elements were also tried here, first on a learned potential. The surface's own atoms could move, but none was added or lost. A structure didn't count if a molecule had come off, if two like added atoms had bonded, if one lay among the held atoms, or if it stood over 6 Å above the starting top. DFT calculated 20 of them and relaxed 6, with PET-MAD-S choosing the optimiser's steps. The lowest in this cell needn't be the real surface's form, nor one that it can reach.", "known_errors": "This surface's values haven't been checked against measurements. On elemental metals, r²SCAN+rVV10 overbound 14 measured adatoms by a mean 12% of their bonds (0.41 eV), and RPBE erred by 5%. Against nine measured enthalpies of reactions among main-group gases, the bare electronic energies were off by a mean 2% (0.16 eV) in r²SCAN+rVV10, 8% in RPBE, 5% in rev-vdW-DF2 and 2% in HSE06. Against four of tungsten's fluorides, which also lack spin–orbit coupling, r²SCAN+rVV10 overbound by a mean 7% (0.9 eV). Removal energies haven't been checked against measurements, and aren't etch rates. They can jump by several eV between coverages, with how well the hole heals. Of about 1,600 whose remaining atoms another calculation also reached, a fifth were over 10% lower with the rest in its lowest known form. RPBE's removal energies can be far below the others'. In one test each on Si, TiN and HfO₂, relaxing the slabs in RPBE at its own volume raised them by 1, 5 and 19% (up to 0.65 eV), which closed under a fifth of that difference. A second search, twice as hard and from another seed, ended over 0.05 eV a cell above or below the first in 3 of 78 plain overlayers, and in 33 of 76 rebuilt layers. Those 33 differed by a median 3% of the mean reaction energy (0.04 eV), and four by over 10%. On the same structures and one k-point, VASP differed from our DFT code by a mean 0.7% in both 173 reaction energies (0.01 eV) and 100 removal energies (0.03 eV). Lower structures can still have been missed. A rebuilt layer's shift of levels depends on the structure that its search ended in, which all the methods share. In 76 such layers a second search moved it by a mean 22% (0.24 eV) in r²SCAN+rVV10, and by up to 2 eV, with a change of sign. It moved 78 plain overlayers' shifts by a mean 4%, and seven of those by 0.05 to 0.5 eV. ", "doubts": ["Some of these results are doubtful; see the notes after them."], "lowest_structure_in_r²SCAN+rVV10": "Back bonds broken in the cell: 13. Added atoms that lie beneath a neighbour: 1. Atoms other than H, N, O, S and halogens that lie over 1.2 Å from the starting places that they best match: 2 V (up to 5.0 Å; 2 lifted by over 1.5 Å, and at most 3.8). New bonds among the surface's own atoms: 3 V–N.", "reaction_energies_eV (negative is downhill)": [{"reaction": "1/2 Cl₂(g) → Cl(surface)", "mean_from_the_starting_surface": {"r²SCAN+rVV10": -1.69, "RPBE": -1.11, "rev-vdW-DF2": -1.38}, "methods_on_its_sign": "they agree", "mean_from_6_to_8_in_the_cell": {"r²SCAN+rVV10": -1.0, "RPBE": -0.83, "rev-vdW-DF2": -0.7}}, {"reaction": "Cl(g) → Cl(surface)", "mean_from_the_starting_surface": {"r²SCAN+rVV10": -3.0, "RPBE": -2.41, "rev-vdW-DF2": -2.79}, "methods_on_its_sign": "they agree"}, {"reaction": "HCl(g) → Cl(surface) + 1/2 H₂(g)", "mean_from_the_starting_surface": {"r²SCAN+rVV10": -0.73, "RPBE": -0.21, "rev-vdW-DF2": -0.52}, "methods_on_its_sign": "they agree"}], "taking_off_an_atom": {"about": "The energy to take one atom of the surface into the gas, alone or with ligands from within 5 Å. PET-MAD-S ranked up to 12 unlike atoms that have enough within that reach, mostly with only their own and the nearest others, and DFT relaxed what the easiest of those left behind. That had no further search, so each value is an upper bound on its reaction's energy in this cell. A lone atom was taken from a modified site. Bonds and moves are net changes, since a like atom can drop into the hole. Only these products were tried.", "from_this_surface": [{"leaves_as": "VCl₂(g)", "its_unpaired_electrons_in_r²SCAN+rVV10": 3, "energy_eV": {"r²SCAN+rVV10": 4.04, "RPBE": 2.87, "rev-vdW-DF2": 4.1}, "methods_on_the_sign": "they agree", "bonds_cut": {"V–N": 1, "V–Cl": 2}, "net_bonds_gained_by_the_rest": {"V–N": -1}, "its_ligands": "It had 2 of its 2 ligands already.", "atoms_tried": 5, "largest_move_of_the_rest_Å": 0.51, "doubts": ["Some of these results are doubtful; see the notes after them."], "notes_on_the_results": {"doubts": ["In r²SCAN+rVV10 the program warned of: unconfirmed state.", "In RPBE the program warned of: unconfirmed state.", "In rev-vdW-DF2 the program warned of: unconfirmed state."]}}, {"leaves_as": "VCl₄(g)", "its_unpaired_electrons_in_r²SCAN+rVV10": 1, "energy_eV": {"r²SCAN+rVV10": 2.02, "RPBE": -0.11, "rev-vdW-DF2": 1.21}, "methods_on_the_sign": "they disagree, though the two with dispersion agree", "bonds_cut": {"V–Cl": 2, "V–N": 1}, "its_ligands": "It had 4 of its 4 ligands already.", "atoms_tried": 5, "largest_move_of_the_rest_Å": 0.37, "doubts": ["Some of these results are doubtful; see the notes after them."], "notes_on_the_results": {"doubts": ["It's magnetic in r²SCAN+rVV10 (32.8 μB over all atoms) but hardly or not at all in rev-vdW-DF2, so that may be r²SCAN's known excess of magnetism.", "In r²SCAN+rVV10 the program warned of: unconfirmed state.", "In RPBE the program warned of: unconfirmed state.", "In rev-vdW-DF2 the program warned of: unconfirmed state."]}}], "from_the_starting_surface": [{"leaves_as": "V(g)", "its_unpaired_electrons_in_r²SCAN+rVV10": 5, "energy_eV": {"r²SCAN+rVV10": 7.63, "RPBE": 6.79, "rev-vdW-DF2": 8.02}, "methods_on_the_sign": "they agree", "bonds_cut": {"V–N": 5}, "atoms_tried": 1, "largest_move_of_the_rest_Å": 0.19, "doubts": ["Some of these results are doubtful; see the notes after them."], "with_the_rest_in_its_lowest_known_form": {"about": "Another calculation reached a lower structure of the remaining atoms, by taking VBr₄ off the surface with added Br (4 in the cell). Getting there from this one may take several hops, which weren't calculated, or only another order of the spins.", "energy_eV": {"r²SCAN+rVV10": 7.47, "RPBE": 6.84, "rev-vdW-DF2": 8.05}, "doubts": ["Some of these results are doubtful; see the notes after them."], "notes_on_the_results": {"doubts": ["It's magnetic in r²SCAN+rVV10 (34.9 μB over all atoms) but hardly or not at all in rev-vdW-DF2, so that may be r²SCAN's known excess of magnetism.", "In r²SCAN+rVV10 the program warned of: unconfirmed state.", "In RPBE the program warned of: unconfirmed state.", "In rev-vdW-DF2 the program warned of: unconfirmed state."]}}, "notes_on_the_results": {"doubts": ["It's magnetic in r²SCAN+rVV10 (34.2 μB over all atoms) but hardly or not at all in rev-vdW-DF2, so that may be r²SCAN's known excess of magnetism.", "In r²SCAN+rVV10 the program warned of: unconfirmed state.", "In RPBE the program warned of: unconfirmed state.", "In rev-vdW-DF2 the program warned of: unconfirmed state."]}}]}, "the_modified_layer": {"about": "All in r²SCAN+rVV10, as means over each group. For the surface's own atoms, two numbers are the values before and after the modification. Bonds are judged by distance. A back bond joins two of the starting surface's atoms, other than H and terminal groups, and counts as broken once it's 25% longer or another atom has gone into it. ICOHP (more negative for a stronger covalent bond, and not a bond energy) and the bond order ICOBI come from our DFT code's own, still provisional projection, and compare only between bonds of the same elements. Bader's charges are left out where their basins are in doubt. Löwdin's depend on the projection, and show only trends.", "added_atoms": [{"atoms": "4 Cl, bonded to 2 V", "height_over_those_Å": 1.34, "Bader_charge_e": -0.56, "Löwdin_charge_e": -0.26, "Cl–V": {"length_Å": 2.365, "range_Å": [2.33, 2.4], "ICOHP_eV": -2.83, "ICOBI": 0.48}}, {"atoms": "2 Cl, bonded to 1 V", "height_over_those_Å": 1.18, "Bader_charge_e": -0.47, "Löwdin_charge_e": -0.26, "Cl–V": {"length_Å": 2.166, "ICOHP_eV": -4.6, "ICOBI": 1.0}}, {"atoms": "1 Cl, bonded to 2 V, with at least one of those over 0.6 Å above it", "height_over_those_Å": 0.57, "Bader_charge_e": -0.58, "Löwdin_charge_e": -0.32, "Cl–V": {"length_Å": 2.415, "ICOHP_eV": -2.6, "ICOBI": 0.45}}, {"atoms": "1 Cl, bonded to 3 V", "height_over_those_Å": 1.1, "Bader_charge_e": -0.59, "Löwdin_charge_e": -0.15, "Cl–V": {"length_Å": 2.407, "range_Å": [2.35, 2.47], "ICOHP_eV": -2.42, "ICOBI": 0.37}}], "lowest_and_highest_added_atom_over_the_starting_top_Å": [0.28, 4.88], "mean_distance_to_the_nearest_like_added_atom_Å": {"Cl": 3.2}, "the_surface's_atoms": [{"atoms": "5 V, bonded to 1 Cl of the added atoms", "rise_Å": 0.07, "Bader_charge_e": [1.69, 1.74], "change_of_Löwdin_charge_e": 0.0, "size_of_the_Hirshfeld_moment_μB": [1.01, 0.93], "back_bonds_an_atom": {"before": 5.2, "kept": 4.8, "broken": 0.4}, "kept_back_bonds": {"to": "N", "length_Å": [2.04, 2.05], "ICOHP_eV": [-3.43, -3.47], "ICOBI": [0.536, 0.537]}}, {"atoms": "1 V, bonded to 2 Cl of the added atoms", "rise_Å": 0.22, "Bader_charge_e": [1.71, 1.73], "change_of_Löwdin_charge_e": -0.01, "size_of_the_Hirshfeld_moment_μB": [0.84, 1.32], "back_bonds_an_atom": {"before": 5.0, "kept": 4.0, "broken": 1.0}, "kept_back_bonds": {"to": "N", "length_Å": [2.029, 2.051], "ICOHP_eV": [-3.55, -3.39], "ICOBI": [0.578, 0.534]}}, {"atoms": "2 lifted V, bonded to 4 Cl of the added atoms", "rise_Å": 3.06, "Bader_charge_e": [1.69, 1.81], "change_of_Löwdin_charge_e": 0.06, "size_of_the_Hirshfeld_moment_μB": [1.03, 1.33], "back_bonds_an_atom": {"before": 5.0, "kept": 0.5, "broken": 4.5, "new": {"N": 1.0}}, "kept_back_bonds": {"to": "N", "length_Å": [2.055, 1.869], "ICOHP_eV": [-3.4, -5.04], "ICOBI": [0.526, 0.863]}}], "broken_back_bonds_in_the_cell": 13, "the_cell's_net_and_summed_absolute_moments_μB": {"before": [5.45, 36.8], "after": [-0.83, 35.8], "note": "19.0 of that last sum lies on the held atoms at the slab's back, and not in the modified layer."}}, "levels_eV": {"work_function_before_and_after": {"r²SCAN+rVV10": [3.64, 6.51], "RPBE": [3.5, 5.96], "rev-vdW-DF2": [4.04, 6.13]}, "its_change": {"r²SCAN+rVV10": 2.86, "RPBE": 2.46, "rev-vdW-DF2": 2.09}}, "other_structures": {"others_that_r²SCAN+rVV10_relaxed_to_within_0.01_to_0.2_eV_a_cell": 0, "some_with_other_sites_or_bonds (which needn't be the next lowest)": [{"r²SCAN+rVV10_energy_above_this_one_eV_a_cell": 1.97, "added_atoms": "8 Cl bonded to 1 V. Broken bonds of the surface's own: 0."}]}, "structure": {"about": "Relaxed in r²SCAN+rVV10, in Cartesian Å, and without its 32 deepest atoms.", "cell": [[8.183, 0.0, 0.0], [0.0, 8.183, 0.0], [0.0, 0.0, 26.0]], "added": ["Cl 3.78 6.47 13.23", "Cl 2.10 3.45 13.17", "Cl 0.44 6.23 12.79", "Cl 4.07 3.97 10.76", "Cl 5.94 6.57 10.69", "Cl 8.04 3.86 10.62", "Cl 0.29 0.41 10.57", "Cl 3.95 1.76 8.62"], "others": ["V 2.47 5.28 12.02", "V 0.06 6.23 10.42", "N 2.05 6.03 10.37", "V 2.22 6.14 8.64", "N 0.00 6.15 8.44", "V 4.20 4.13 8.36", "V 6.07 6.33 8.36", "N 6.11 4.08 8.30", "V 8.02 3.95 8.26", "V 0.00 0.26 8.26", "N 4.09 6.11 8.24", "N 6.28 0.06 8.21", "N 0.00 2.09 8.21", "N 2.06 4.25 8.18", "N 1.98 7.99 8.11", "V 6.22 2.00 8.04", "V 2.06 4.10 6.43", "V 2.06 8.15 6.43", "V 0.04 6.13 6.41", "V 4.06 6.22 6.28", "V 6.11 4.17 6.22", "N 4.08 4.09 6.21", "V 6.13 8.12 6.20", "V 0.14 2.07 6.20", "N 6.13 2.05 6.19", "N 6.15 6.15 6.19", "N 0.01 4.10 6.18", "N 0.03 0.00 6.18", "V 3.97 1.96 6.16", "N 4.08 8.15 6.12", "N 2.05 6.13 6.12", "N 2.05 2.04 6.11"]}, "notes_on_the_results": {"doubts": ["In r²SCAN+rVV10 the program warned of: unconfirmed state.", "In RPBE the program warned of: unconfirmed state.", "In rev-vdW-DF2 the program warned of: unconfirmed state.", "Of the starting surface: It's magnetic in r²SCAN+rVV10 (36.8 μB over all atoms) but hardly or not at all in rev-vdW-DF2, so that may be r²SCAN's known excess of magnetism.", "Of the starting surface: In r²SCAN+rVV10 the program warned of: unconfirmed state.", "Of the starting surface: In RPBE the program warned of: unconfirmed state.", "Of the starting surface: In rev-vdW-DF2 the program warned of: unconfirmed state."]}, "run_times": ["r²SCAN+rVV10 relaxation of the starting surface in our DFT code, with other functionals' single points (64 atoms): 5,488 s on 16 vCPUs (AMD EPYC).", "r²SCAN+rVV10 relaxations of a gas in our DFT code, with other functionals' single points, 7 runs (1 to 5 atoms): 29 to 3,635 s each on 8 vCPUs (AMD EPYC, AMD EPYC 9755).", "relaxations with the treatment undone, on the learned potential PET-MAD-S (1.6): 37 s on 32 vCPUs (AMD EPYC 9755).", "r²SCAN+rVV10 relaxations of the surfaces that products leave behind, in our DFT code, with other functionals' single points, 2 runs (63 to 69 atoms): 2,286 to 8,968 s each on 32 vCPUs (AMD EPYC, Intel Xeon 6975P-C).", "basin hopping on the learned potentials PET-MAD-XS and PET-MAD-S (1.6), 2 runs (72 atoms): 757 to 809 s each on 16 vCPUs (Intel Xeon).", "random changes to structures, with no calculation: 9 s on 4 vCPUs (AMD EPYC).", "relaxations with a learned potential, and not DFT, 5 runs (72 atoms): 1 to 25 s each on one shared H100.", "r²SCAN+rVV10 relaxations of a coverage's candidates in our DFT code, with other functionals' single points (72 atoms): 11,005 s on 32 vCPUs (Intel Xeon).", "a look for atoms to remove, on the learned potential PET-MAD-S (1.6): 30 s on 32 vCPUs (AMD EPYC 9755)."]}